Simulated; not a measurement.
{"formula": "ZrFeZn2", "space_group": "Cmcm", "property": "relaxed structure and formation energy", "method": {"name": "r²SCAN", "program": "dft", "known_error": "On magnetic metals in our tests, it missed measured formation enthalpies by 0.08 eV per atom and volumes by 2% on average. Its competing phases and elements may have used any of our builds. Put on one zero, their energies agreed within 0.13 meV per atom in nine of ten, but about one magnetic run in fifty ended in another state."}, "notes": ["The hull is built from a list of measured and predicted phases of these elements, in the same method. Most of those were relaxed by a learned potential and then loosely by DFT, which in a few left the potential's cell as it was.", "In our tests the cohesive energies of 22 transition metals missed by 0.4 eV per atom on average, and a compound carries its elements' errors in proportion.", "The states at the Fermi level are averaged over about 0.1 eV.", "The formation energy is relative to ω-Zr (lower in r²SCAN than its usual form), ferromagnetic bcc Fe and hcp Zn.", "Our list of phases has no other structure of this formula, so none was compared.", "r²SCAN puts the magnetic metals Cr, Fe and Co too low in energy beside many of their compounds, so one that has been made can seem unstable, most of all where that element is among its competing phases. In our tests, the formation energies of CoSb, Co₂P, Zr₂Co, HfCo₂, FeGe, FeSi and Cr₃Si lay about 0.1 to 0.2 eV per atom above measured ones, but those of Pt's alloys with Cr or Fe (CrPt₃, FePt, FePt₃ and Fe₃Pt) lay about as far below.", "r²SCAN can give a metal moments that are too large, or that the real one lacks, and can choose the wrong order."], "caution": "Some of these results are doubtful; see the notes after them.", "values": {"formation_energy_eV_per_atom": -0.101, "energy_above_hull_meV_per_atom": 180, "cohesive_energy_eV_per_atom": 3.43, "band_gap_eV": 0.0, "states_at_fermi_level_per_eV_per_atom": 0.67, "unenhanced_sommerfeld_coefficient_mJ_per_K2_per_mol_of_atoms": 1.58, "density_g_per_cm3": 7.33, "volume_Å3_per_atom": 15.73, "magnetic_order": "antiferromagnetic", "kind_of_order_is_decided_in_this_method": true, "net_moment_μB_per_formula_unit": 0.0, "dimensions_of_bonding": 3, "is_polar": false, "nearest_neighbours_Å": {"Zn–Zn": 2.43, "Fe–Zn": 2.5, "Zr–Fe": 2.78}, "neighbours": {"Zr": "5 Fe (1 at 2.78, 2 at 2.88 and 2 at 3.31 Å), 10 Zn (4 at 2.88, 2 at 2.95 and 4 at 3.18 Å) and 2 Zr at 3.56 Å", "Fe": "6 Zn (2 at 2.50 and 4 at 2.57 Å) and 5 Zr (1 at 2.78, 2 at 2.88 and 2 at 3.31 Å)", "Zn": "2 Zn at 2.43 and 2.46 Å, 3 Fe (1 at 2.50 and 2 at 2.57 Å) and 5 Zr (2 at 2.88, 1 at 2.95 and 2 at 3.18 Å)"}, "shortest_distances_of_other_pairs_Å": {"Fe–Fe": 3.88}, "lowest_mixture_of_other_formulas": [{"formula": "ZrZn2", "space_group": "Fd-3m", "share_of_atoms": 0.75, "formation_energy_eV_per_atom": -0.374, "structure_is_from": "the Materials Project"}, {"formula": "Fe", "share_of_atoms": 0.25}], "energy_above_that_mixture_meV_per_atom": 180}, "structure": {"cell": {"a": 4.263, "b": 9.43, "c": 6.259}, "sites": [["Zr", "4c", 0, 0.0899, 0.25], ["Fe", "4c", 0, 0.7948, 0.25], ["Zn", "8f", 0, 0.3749, 0.0558]], "relaxed_in": "r²SCAN", "before_relaxation": {"source": "a guess, made by putting other elements into a known structure and scaling its cell", "space_group": "Cmcm", "cell": {"a": 3.71, "b": 8.773, "c": 7.67}, "sites": [["Zr", "4c", 0, 0.0585, 0.25], ["Fe", "4c", 0, 0.7887, 0.25], ["Zn", "8f", 0, 0.3451, 0.041]]}}, "notes_on_the_results": {"notes": ["DFT reaches this structure both by itself and after a learned potential has taken the relaxation's first steps. No distortion of lower symmetry was looked for, except any that an order of spins or orbitals brings, so the crystal may be unstable against one.", "The crystal's relaxation moved far from the starting structure."]}, "run_times": {"relaxation_and_ground_state": ["The learned potential PET-OMat, first guess at the structure, which DFT may not use (8 atoms): 7 s on 4 vCPUs (AMD EPYC).", "r²SCAN single point, 18 runs (8 atoms): from 11 s (80 k-points, spin-polarised) to 39 s (480 k-points, spin-polarised, light settings) on 4 vCPUs (AMD EPYC), summing to 7.3 min.", "r²SCAN single point, 50 runs (spin-polarised): from 8 s (16 atoms, 216 k-points, light settings) to 62 s (32 atoms, 180 k-points) on 16 vCPUs (AMD EPYC), summing to 18 min.", "r²SCAN relaxation, 16 runs (spin-polarised): from 8 s (8 atoms, 120 k-points, 2 steps) to 4.6 min (32 atoms, 72 k-points, 17 steps) on 16 vCPUs (AMD EPYC), summing to 18 min.", "r²SCAN relaxation (8 atoms, 108 k-points, spin-polarised, 13 steps): 56 s on 4 vCPUs (AMD EPYC).", "r²SCAN single point (8 atoms, 480 k-points, spin-polarised, light settings): 49 s on 4 vCPUs (AMD EPYC).", "r²SCAN single point with band energies (16 atoms, 400 k-points, bands at 174 k-points, spin-polarised): 42 s on 16 vCPUs (AMD EPYC).", "Together these used 10 vCPU-hours."]}}